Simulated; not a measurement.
{"formula": "Sr2NiIrGa4", "space_group": "Amm2", "property": "plasma frequency and Fermi velocity", "method": {"name": "r²SCAN", "program": "The DFT code and BoltzTraP2 26.3.1", "known_error": "In our tests on 28 metals, its plasma frequencies missed the measured ones by 13% in the median and were mostly too high, most of all in the magnets Fe and FeSn, at 1.7 and 2.6 times the measured."}, "notes": ["BoltzTraP2 interpolated the bands from 1463 irreducible k-points. The sums over the Fermi surface are at 300 K, without spin–orbit coupling. The plasma frequency is Drude's, unscreened. All electrons are taken to have one mean free path λ, which isn't calculated. Correlations that make electrons heavier are left out."], "structure": {"cell": {"a": 7.201, "b": 4.097, "c": 11.262}, "sites": [["Sr", "2a", 0, 0, 0], ["Sr", "2b", 0.5, 0, 0.1023], ["Ni", "2a", 0, 0, 0.2677], ["Ir", "2b", 0.5, 0, 0.831], ["Ga", "4c", 0.1825, 0, 0.7249], ["Ga", "4c", 0.2989, 0, 0.3707]], "relaxed_in": "r²SCAN", "starting_structure": "a calculated one from the Open Quantum Materials Database"}, "values": {"plasma_frequency_eV": 3.87, "rms_fermi_velocity_1e5_m_per_s": 5.16, "resistivity_times_mean_free_path_1e-16_ohm_m2": 18.2, "lowest_plasma_frequency_eV": 2.79, "highest_plasma_frequency_eV": 4.82, "resistivity_times_mean_free_path_along_best_axis_1e-16_ohm_m2": 12.2, "resistivity_times_mean_free_path_along_worst_axis_1e-16_ohm_m2": 27.5}, "ground_state": {"method": "r²SCAN", "program": "dft", "energy_above_hull_meV_per_atom": 31, "magnetic_order": "none"}, "notes_on_the_results": {"notes": ["The plasma frequency is 4.82 eV along b, 3.73 along a and 2.79 along c, with a root mean square of 3.87. On their own k-mesh, these sums have 0.45 states per eV and atom at the Fermi level.", "The resistivity times λ is 12.2 × 10⁻¹⁶ Ω m² along b, 21.5 along a and 27.5 along c, with a harmonic mean of 18.2."]}, "run_times": {"this_property": ["r²SCAN single point with band energies (8 atoms, 300 k-points, bands at 99 k-points): 26 s on 4 vCPUs (AMD EPYC).", "r²SCAN single point with band energies, 6 runs (8 atoms, 300 k-points): from 16 s (bands at 228 k-points) to 43 s (bands at 1,463 k-points) on 16 vCPUs (AMD EPYC), summing to 2.5 min.", "BoltzTraP2, band interpolation and Boltzmann transport, 4 runs (8 atoms, 5 bands): from 4 s (99 irreducible k-points) to 14 s (1,463 irreducible k-points) on 4 vCPUs (AMD EPYC), summing to 29 s.", "Together these used 43 vCPU-minutes."]}}